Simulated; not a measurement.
{"formula": "NiAs2O", "space_group": "C2/m", "property": "orbital make-up of the electronic states", "method": {"name": "r²SCAN, with Löwdin's projections of the states", "program": "our DFT code", "known_error": "In our tests on 61 crystals, our DFT code and VASP agreed within 0.05 eV on a centre and 1 point on a share nine times in ten, but another choice of orbitals often changes a share by 10 to 60% of itself, and typically moves a centre by 0.1 eV, or by 0.3 for an early metal's d and 0.7 for a metal's p."}, "notes": ["Our DFT code projects the states on free atoms' orbitals, made orthogonal by Löwdin's method, and our own script averages over energy, so counts and shares are approximate.", "A shell's centre is the mean energy of the middle 80% of its filled states, over all its element's atoms, and its marks are the means around their 10% and 90% points. Its count includes its share of the bonds, so a formally empty shell has one too.", "What a shell has below the lowest energy that is counted, as in the 2s bands of N, O and F, is left out, so its count can be short.", "Energies are from the Fermi level, and states are counted down to −12 eV, or −17 for As 4s. A shell may have gaps between its marks, so its centre is a mean and needn't be a level. Weight in a distant band can pull a mark far out, and the centre too.", "Densities of states are of both spins, and are converged to about 5%, except beside narrow peaks and in dips. Those at the Fermi level are averaged over about 0.1 eV, so beside a steep edge they take in its tail.", "The rest of the states lies in shells that aren't named, such as most elements' outer s, or in no orbital, as between the atoms. Most metals' empty p shells aren't projected on, so their neighbours' counts and shares take in part of that weight.", "The remaining notes are on the crystal's structure and ground state.", "r²SCAN can give a metal moments that are too large, or that the real one lacks, and can choose the wrong order."], "caution": "The crystal's structure or ground state is in some doubt; see the notes after the results.", "values": {"filled_shells": {"Ni 3d": {"electrons_per_atom": 8.3, "centre_eV": -2.75, "lower_mark_eV": -5.4, "upper_mark_eV": -1.1}, "As 4s": {"electrons_per_atom": 1.7, "centre_eV": -11.22, "lower_mark_eV": -14.3, "upper_mark_eV": -5.1}, "As 4p": {"electrons_per_atom": 3.1, "centre_eV": -3.72, "lower_mark_eV": -7.1, "upper_mark_eV": -1.4}, "O 2p": {"electrons_per_atom": 5.0, "centre_eV": -4.19, "lower_mark_eV": -6.6, "upper_mark_eV": -1.1}}, "states_at_the_fermi_level_per_eV_per_atom": 0.24, "mean_states_per_eV_per_atom_in_ranges_from_the_fermi_level": {"−1.5 to 0 eV": 0.52, "−0.3 to 0 eV": 0.24, "0 to 0.3 eV": 0.31, "0 to 1.5 eV": 0.39}, "shares_at_the_fermi_level_percent": {"As 4p": 35, "Ni 3d": 35, "O 2p": 20, "As 4s": 6, "the rest": 3}, "states_at_the_fermi_level_per_eV_per_atom_of_its_element": {"Ni 3d": 0.33, "As 4s": 0.03, "As 4p": 0.17, "O 2p": 0.19}}, "structure": {"cell": {"a": 11.373, "b": 3.632, "c": 7.225, "beta": 115.98}, "sites": [["Ni", "4i", 0.1757, 0, 0.0549], ["As", "4i", 0.0407, 0, 0.2283], ["As", "4i", 0.3971, 0, 0.5194], ["O", "4i", 0.2856, 0, 0.9145]], "relaxed_in": "r²SCAN", "starting_structure": "a calculated one from the Open Quantum Materials Database"}, "ground_state": {"method": "r²SCAN", "program": "our DFT code", "energy_above_hull_meV_per_atom": 333, "magnetic_order": "ferromagnetic", "kind_of_order_is_decided_in_this_method": false}, "notes_on_the_results": {"notes": ["Within 1.5 eV of the Fermi level the density of states, per eV and atom and averaged over about 0.1 eV, is highest (0.97) at −1.35 eV. Within 1.5 eV of the Fermi level it is lowest (0.23) at −0.05 eV.", "The remaining notes are on the crystal's structure and ground state.", "The crystal's relaxation began in space group P4/nmm with 8 atoms in the primitive cell, and didn't keep that symmetry.", "The magnetic order is undecided, since the lowest states are too close to rank with confidence."]}, "run_times": {"this_property": ["Our DFT code, r²SCAN single point with density of states (8 atoms, 462 k-points, 2,600-point k-mesh for the density of states, spin-polarised): 3.1 min on 16 vCPUs (Intel Xeon)."]}}